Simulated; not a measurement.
{"material": "amorphous La₅₅Al₄₀Ta₅ oxide", "nominal_atomic_percent": {"Al": 15.69, "La": 21.57, "O": 60.78, "Ta": 1.96}, "how_its_cells_were_made": "The learned potential PET-MAD-S 1.6 cooled 6 melts of about 102 atoms (starting temperature 3500 to 4300 K) at 77 to 94 K/ps, with its pressure corrected to DFT's, to 45% of their starting temperature, and then to 300 K in a few ps. VASP, in r²SCAN+rVV10 without spin, then relaxed each glass's atoms and volume at 0 K. Springs kept the hot anions from pairing. So fast a quench leaves more disorder than a real glass has, and the composition may really crystallise or unmix.", "cell": "Number 6 of 6. One cell's values scatter about the glass's.", "atoms_in_the_cell": {"Al": 16, "La": 22, "O": 62, "Ta": 2}, "structure": {"method": "A learned potential's quench, last relaxed in r²SCAN+rVV10 by our DFT code.", "cubic_cell_side_angstrom": 11.409, "positions_angstrom": {"Al": [[4.89, 4.7, 3.02], [5.08, 2.51, 0.45], [6.43, 9.73, 5.52], [0.23, 4.03, 8.41], [0.53, 11.3, 2.27], [10.89, 4.64, 0.0], [11.11, 0.92, 4.98], [9.08, 7.19, 11.35], [2.36, 5.32, 1.19], [8.68, 4.65, 7.59], [6.7, 11.2, 7.99], [8.43, 2.92, 4.68], [6.86, 3.11, 9.22], [6.5, 6.97, 2.66], [3.71, 7.31, 10.81], [11.25, 6.93, 1.95]], "La": [[0.68, 6.94, 8.2], [8.72, 8.98, 2.75], [1.94, 2.14, 6.87], [2.71, 5.73, 5.03], [5.73, 2.57, 6.29], [8.79, 8.48, 7.96], [9.79, 6.0, 5.03], [0.59, 9.0, 4.87], [6.25, 6.16, 5.89], [6.36, 9.03, 11.21], [1.16, 2.0, 11.07], [1.1, 10.37, 8.11], [6.56, 0.52, 2.64], [4.27, 8.45, 7.88], [1.17, 9.09, 11.38], [4.19, 0.61, 9.71], [8.09, 4.33, 1.19], [3.2, 2.0, 3.22], [3.74, 8.81, 2.83], [3.92, 4.63, 9.03], [11.36, 3.5, 2.97], [9.47, 1.41, 7.82]], "O": [[1.89, 8.49, 7.03], [5.36, 0.75, 0.44], [1.48, 9.85, 2.18], [3.79, 2.46, 8.19], [10.62, 7.67, 3.43], [6.26, 5.3, 2.07], [0.25, 2.28, 8.65], [9.37, 5.53, 10.86], [3.09, 4.68, 2.7], [1.04, 2.08, 4.67], [3.37, 10.99, 7.45], [5.89, 11.26, 6.38], [5.77, 10.26, 9.14], [10.32, 2.84, 0.33], [6.27, 3.34, 10.84], [7.98, 3.96, 6.06], [3.51, 5.65, 11.32], [9.09, 4.0, 3.49], [5.16, 7.44, 9.84], [4.82, 4.21, 4.77], [6.99, 2.0, 4.39], [6.01, 4.21, 8.11], [1.96, 11.24, 10.15], [8.21, 6.29, 7.26], [11.21, 8.83, 9.18], [10.89, 11.17, 3.68], [2.11, 10.81, 5.02], [10.51, 5.37, 1.67], [7.89, 7.18, 1.27], [10.43, 4.72, 7.35], [1.51, 6.87, 1.42], [10.59, 7.79, 6.42], [10.49, 7.99, 0.72], [0.47, 5.14, 4.45], [5.09, 2.95, 2.16], [4.67, 9.29, 5.24], [8.23, 10.75, 1.1], [8.53, 3.43, 8.83], [3.72, 8.7, 0.46], [8.35, 10.79, 7.63], [6.08, 8.69, 2.18], [8.14, 1.95, 1.53], [8.29, 8.22, 10.18], [7.46, 10.19, 4.22], [11.35, 0.27, 6.6], [7.68, 7.04, 4.05], [1.14, 4.1, 0.86], [3.77, 1.58, 5.48], [1.37, 1.41, 2.01], [2.43, 7.72, 9.65], [0.41, 4.87, 9.9], [8.99, 0.8, 10.08], [6.61, 1.5, 8.46], [1.77, 4.45, 7.55], [6.64, 8.49, 6.74], [9.72, 1.92, 5.29], [4.91, 6.61, 3.64], [4.38, 11.34, 3.56], [4.16, 6.29, 7.03], [10.97, 0.03, 0.76], [3.5, 2.59, 11.03], [2.25, 7.71, 4.22]], "Ta": [[3.85, 11.03, 5.52], [9.25, 0.86, 0.44]]}}, "density": {"method": "The volume that VASP's r²SCAN+rVV10 gave after the learned potential's quench.", "known_error": "It was 4% from the measured density (root mean square) in 45 oxide glasses and dense films.", "g_per_cm3": 5.41}, "thermal_conductivity": {"method": "Calculated by the harmonic theory of Allen and Feldman, in r²SCAN+rVV10 without spin, by our plane-wave PAW DFT code. That relaxed the cell's atoms again at its volume, to 0.003 eV/Å, and found its force constants by perturbation theory, at 500 eV and Γ. They were interpolated to 4×4×4 wavevectors, with the long-ranged forces of the Born charges. A mode's diffusivity sums its couplings to the others by the heat flux, and we gave that sum's delta function a Gaussian's standard deviation of 1 meV, which is four spacings of the lower half of the modes. The modes have Bose–Einstein statistics, and the structure is frozen at every temperature. Anharmonicity, the long free paths of sound waves, any electrons' heat and a film's interfaces are left out.", "known_error": "It usually reads low, and it failed its check on films. For about 55 bulk oxide glasses at room temperature, it gave a median 0.8 of the measured value, and 0.65 to 1.1 for eight in ten. About a quarter of those were measured as diffusivities, which we multiplied by our own heat capacities. For 19 oxide and nitride films the median was 0.8 too, but that range was 0.5 to 1.6, and it predicted the changes between one laboratory's films no better than assuming none. In–Zn and In–Ga–Zn oxides read 0.45 to 0.75, and no oxide of Hf or Zr could be checked. Other temperatures are nearly unchecked, and the cold values can be much lower still, as Si₃N₄'s was at 100 K.", "at_300_k_w_per_m_k": 0.715, "along_x_y_and_z_at_300_k_w_per_m_k": [0.762, 0.653, 0.731], "by_temperature_w_per_m_k": {"100 K": 0.374, "150 K": 0.508, "200 K": 0.603, "250 K": 0.669, "300 K": 0.715, "400 K": 0.772, "500 K": 0.804, "600 K": 0.823}}, "dielectric_response": {"method": "Perturbation theory in r²SCAN+rVV10 by our DFT code, on a shifted 2×2×2 mesh, with the ions' part from the harmonic modes at Γ. One soft mode can dominate that part in a cell.", "known_error": "These weren't themselves checked against measurements. In 356 oxide cells both constants were a median 2% above those of a method in VASP, whose static constant erred by about 25% against measured oxides. That one was 1.6 to 1.8 times too high for five of nine films with much La or Zr, and only 0.4 to 0.6 of the four highest measured constants, those of Nb₂O₅, SrTa₂O₆, LaLuO₃ and a bismuth borate.", "electronic_dielectric_constant": 3.72, "static_dielectric_constant": 18.0, "mean_born_charges_e": {"Al": 2.67, "La": 4.04, "O": -2.29, "Ta": 5.16}}, "run_times": ["r²SCAN+rVV10 relaxation, perturbation theory with a field and Allen–Feldman sums in our DFT code (102 atoms): 488 s on 16 vCPUs (AMD EPYC)."]}